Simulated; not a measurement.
{"step": "Zr(CH3NCH2)(N(CH3)2)2(Cp)* → Zr(N(CH3)2)2(Cp)* + CH3NCH2*", "abbreviations": {"Cp": "cyclopentadienyl, C5H5"}, "face": "D0₂₃-ZrAl₃(110)", "about": "Part of a network of reactions for the thermal atomic layer deposition of ZrAl3 on itself. The slab was cut from the crystal at rev-vdW-DF2's lattice (a = 4.007, c = 17.296 Å), and is 8.6 Å thick, with its lowest 57% of atoms held and Al outermost. In rev-vdW-DF2 it had the lowest surface energy of 26 endings of 5 low-index faces that aren't polar, each in its smallest cell, at chemical potentials midway between those of the film's equilibria with its two neighbouring solids. In rev-vdW-DF2's tests of this slab with Cl, CO and an adatom, a finer k-mesh than the energies' moved an energy of adsorption by up to 0.03 eV (1.9%), a wider cell (where the site was the same) by 0.01 eV (0.7%), and more held layers by 0.05 eV (3.6%), where the percentages are of those energies' mean size. The film is taken to be this form of the crystal, though it may grow in another, or be amorphous.", "method": "Plane-wave PAW DFT in our DFT code. rev-vdW-DF2 made the structures and vibrations, from starts that learned potentials proposed, and r²SCAN+rVV10, optB88-vdW and RPBE are single points on those structures. optB88-vdW is close kin to rev-vdW-DF2, so their agreement shows little, and RPBE has no dispersion, so it binds large fragments too weakly. A star marks what is adsorbed. Each fragment is alone in its cell on a clean face, where a film that grows is crowded and rough. Energies are electronic, with no zero-point energy unless they say so. The slab is Al110Zr30, with its lowest 80 atoms held, in a cell of 2.45 nm² by 27.5 Å, with a dipole correction. Its k-mesh is 2×2 shifted for structures and 2×2 shifted for energies, which are extrapolated from a Gaussian smearing of 0.2 eV. Each energy had a search for lower electronic states. rev-vdW-DF2's also tested for a magnet, and the other methods have spin only where it found one. Wavenumbers are with the slab held still, so by the reduced mass the stretch of a bond to one of its atoms is too low, by up to about half where that atom is much the lighter. Reactants and products are each at their lowest found, and apart, from runs that aren't among those timed here. Atoms count as bonded within 1.22 times the sum of their covalent radii plus 0.1 Å, and hollows of different stacking aren't told apart.", "search": "The learned potential PET-MAD began 18 scans and 40 guesses with the bonds half made, and refined the lowest, which it also tried at 24 other places. Another learned potential climbed from 32 copies of the lowest tops. DFT tried 3 of the lowest paths, and a lower one may exist. Moves between sites and conformers are taken to be faster than the step. One calculator jumped between all these structures, which is the likely cause of any warning on its trajectory's energy.", "known_errors": ["Against 15 barriers of small molecules on Ru, Rh, Ir and NiAl, derived from measurements (three are those of functionals that match molecular beams, one of them RPBE), the mean absolute error was 0.41 eV (46% of the mean size) in rev-vdW-DF2, 0.50 (55%) in r²SCAN+rVV10, 0.35 (39%) in optB88-vdW and 0.16 (18%) in RPBE. On average rev-vdW-DF2 put the 7 from the gas 0.56 eV (77%) too low, the 5 splittings on the surface 0.29 eV (31%) too low and the 3 recombinations 0.28 eV (22%) too high. In rev-vdW-DF2, 29 differences between them of over 0.2 eV (0.87 on average) were 58% off, and 86% had the right sign. So rev-vdW-DF2 missed our pass mark (0.2 eV and 25%, with differences under 50% off and 85% right in sign). RPBE met it. Trends between faces are barely tested. No measured case had a halogen, a precursor or a large ligand, or was on Mo or a silicide.", "In all 26 whole reactions that were checked against tabulated enthalpies (of metal halides, carbonyls and RuO₄), all four methods put the way from the gaseous precursor to the film too far uphill, by a mean 1.6 to 1.9 eV a molecule (47% to 57% of the mean size). Their spread doesn't show this error, and how it's shared among the steps is unknown.", "A random 162 steps were searched again on PET-MAD alone, about three times as hard and from another seed. In rev-vdW-DF2 its top was over 0.1 eV lower (about 14% of a typical barrier) in 24, and that much higher in 11. Only 10 of the lower ones were converged saddles that lead to the products, and those were at most 0.5 eV lower.", "As a test of the program alone, VASP made r²SCAN+rVV10 single points on the same structures for 1099 steps of smaller fragments without spin. Its barriers differed from our DFT code's by a mean 0.004 eV (0.6% of their mean size), and by at most 0.03."], "outcome": "The top is a saddle that was converged on DFT's forces, with a negative curvature along its mode. DFT relaxations from its two sides gave the structures before and after it. Those could stop at 0.05 eV/Å, so either may be a shelf and no true minimum.", "top_above_the_reactants_eV": {"r²SCAN+rVV10": 0.66, "optB88-vdW": 0.73, "RPBE": 0.88}, "reaction_energy_eV": {"rev-vdW-DF2": -0.54, "r²SCAN+rVV10": -0.5, "optB88-vdW": -0.47, "RPBE": -0.54, "range": "0.07 eV, 14% of their mean size (0.07 eV without RPBE)", "signs": "agree"}, "rates": {"about": "By transition-state theory, at kT/h over the highest in free energy of the top and the two sides, with no tunnelling, diffusion or count of equivalent paths. Where two fragments meet, a constant is per site, and is to be multiplied by both coverages. The adsorbate's atoms vibrate harmonically on a rigid slab, with imaginary modes and those under 50 cm⁻¹ raised to that, which understates the entropy of what is loosely bound.", "°C": [200, 300, 400], "forward": {"rev-vdW-DF2_zero_point_change_to_the_top_eV": -0.04, "rev-vdW-DF2_prefactor_over_the_top_at_300_°C_per_s": "1.2e+12", "log10_rate_constant_per_s": {"rev-vdW-DF2": [5.6, 6.8, 7.6], "r²SCAN+rVV10": [5.5, 6.7, 7.5], "optB88-vdW": [4.8, 6.0, 6.9], "RPBE": [3.2, 4.8, 5.8], "range": [2.4, 2.0, 1.8], "range_without_RPBE": [0.8, 0.8, 0.7]}}, "backward": {"rev-vdW-DF2_zero_point_change_to_the_top_eV": -0.04, "rev-vdW-DF2_prefactor_over_the_top_at_300_°C_per_s": "1.3e+12", "log10_rate_constant_per_s": {"rev-vdW-DF2": [-0.2, 1.9, 3.5], "r²SCAN+rVV10": [0.2, 2.3, 3.7], "optB88-vdW": [-0.3, 1.9, 3.4], "RPBE": [-2.6, -0.1, 1.8], "range": [2.8, 2.4, 1.9], "range_without_RPBE": [0.5, 0.4, 0.3]}}}, "in_rev-vdW-DF2": {"apart": {"Zr(CH3NCH2)(N(CH3)2)2(Cp)*": "Zr to 2 Al; C to 1 Al; N to 1 Al (×3)", "Zr(N(CH3)2)2(Cp)*": "Zr to 5 Al; N to 1 Al (×2)", "CH3NCH2*": "C to 1 Al; N to 1 Al and 1 Zr"}, "along_the_path": {"before": {"eV_against_the_top_on_the_structures_mesh": -0.16, "parting_Zr1–N5_Å": 2.49, "bonded": "Zr to 4 Al and 1 Zr; C to 1 Al and 1 Zr; H to 1 Zr; N to 1 Al (×3)"}, "top": {"eV_against_the_top_on_the_structures_mesh": 0.0, "parting_Zr1–N5_Å": 3.27, "bonded": "Zr to 4 Al and 1 Zr; C to 1 Al and 1 Zr; H to 1 Zr; N to 1 Al (×3)"}, "after": {"eV_against_the_top_on_the_structures_mesh": -0.35, "parting_Zr1–N5_Å": 4.3, "bonded": "Zr to 3 Al and 1 Zr; C to 1 Al and 1 Zr; N to 1 Al and 1 Zr; N to 1 Al (×2)"}}, "at_the_top": {"bonds_to_the_slab_Å": {"Zr1–Al(s)": [3.13, 3.17, 3.35, 3.49], "Zr1–Zr(s)": [3.48], "C2–Al(s)": [2.08], "C2–Zr(s)": [2.69], "H4–Zr(s)": [2.21], "N5–Al(s)": [1.87], "N14–Al(s)": [2.06], "N23–Al(s)": [2.02]}, "own_bonds_Å": {"C2–H4": 1.14, "C2–N5": 1.45, "N5–C6": 1.45, "Zr1–N14": 2.24, "C10–N14": 1.48, "Zr1–C15": 2.75, "N14–C15": 1.47, "Zr1–N23": 2.28, "C19–N23": 1.48, "N23–C24": 1.47, "Zr1–C28": 2.56, "Zr1–C30": 2.58, "C28–C30": 1.42, "Zr1–C32": 2.61, "C30–C32": 1.41, "Zr1–C34": 2.59, "C32–C34": 1.42, "Zr1–C36": 2.57, "C28–C36": 1.42, "C34–C36": 1.41}, "bader_charge_e": -1.77, "bader_charges_e": {"Zr1": 1.78, "C2": -0.39, "N5": -1.35, "C6": 0.33, "C10": 0.31, "N14": -1.33, "C15": 0.25, "C19": 0.29, "N23": -1.35, "C24": 0.28, "C28": -0.15, "C30": -0.14, "C32": -0.12, "C34": -0.16, "C36": -0.14}, "work_function_eV": {"clean": 4.21, "with_it": 3.54}, "d_band_centre_of_the_bonded_atoms_when_clean_eV": 1.24, "largest_move_of_a_slab_atom_Å": 0.27, "wavenumbers_cm-1": "37i 57 68 74 109 118 123 139 145 162 179 183 185 198 204 226 239 248 249 255 255 265 273 285 290 325 326 333 382 402 440 460 469 487 553 586 591 602 794 797 806 832 835 868 883 891 892 912 1010 1014 1023 1028 1044 1055 1061 1062 1065 1084 1086 1088 1101 1107 1110 1117 1140 1186 1194 1202 1252 1362 1371 1373 1377 1386 1388 1405 1409 1413 1414 1421 1421 1424 1432 1432 1439 1440 1442 1454 1455 2430 2775 2797 2809 2822 2824 2884 2898 2901 2940 2950 2952 2956 2973 2991 3021 3038 3136 3143 3158 3162 3182", "structure_Å": "Zr1 0.00 0.00 2.01; C2 2.11 3.13 1.17; H3 2.85 3.02 2.00; H4 2.41 4.17 0.80; N5 0.73 3.16 1.61; C6 0.46 4.23 2.56; H7 0.72 5.22 2.13; H8 -0.62 4.26 2.82; H9 1.05 4.11 3.49; C10 -3.16 -1.18 2.68; H11 -4.19 -0.81 2.54; H12 -2.94 -1.20 3.76; H13 -3.14 -2.20 2.29; N14 -2.22 -0.31 1.94; C15 -2.52 1.09 2.28; H16 -1.68 1.78 2.00; H17 -2.73 1.22 3.35; H18 -3.37 1.48 1.69; C19 -0.53 -3.20 2.41; H20 -0.16 -4.23 2.25; H21 -0.67 -3.05 3.50; H22 -1.50 -3.14 1.91; N23 0.43 -2.23 1.83; C24 1.78 -2.63 2.26; H25 2.55 -1.95 1.87; H26 2.00 -3.66 1.89; H27 1.87 -2.68 3.36; C28 0.00 1.42 4.14; H29 -0.56 2.34 4.13; C30 -0.49 0.15 4.54; H31 -1.49 -0.07 4.91; C32 0.57 -0.78 4.44; H33 0.51 -1.83 4.70; C34 1.71 -0.09 3.96; H35 2.70 -0.51 3.77; C36 1.36 1.27 3.79; H37 2.04 2.05 3.47; Zr(s) 0.11 0.44 -1.43; Al(s) -0.26 2.88 0.05; Al(s) 2.42 1.35 0.13; Al(s) 0.23 -2.23 -0.17; Al(s) -2.28 -0.65 -0.09; Zr(s) 2.29 3.94 -1.39"}}, "notes": ["Whatever has over nine atoms other than H is in a wider cell than the rest. Each energy is taken against its own cell's clean slab."], "run_times": ["a search for a fragment's poses with the learned potential PET-MAD (177 atoms): 1,546 s on 16 vCPUs (AMD EPYC).", "a search for a step's saddles with the learned potential PET-MAD (177 atoms): 3,226 s on 16 vCPUs (AMD EPYC).", "a run of our DFT code that needed more memory, 8 runs (177 atoms): 277 to 10,587 s each on 16 vCPUs (AMD EPYC, Intel Xeon).", "rev-vdW-DF2 search for a saddle and its ends in our DFT code, with the learned potential PET-MAD choosing the steps (177 atoms): 16,364 s on 32 vCPUs (Intel Xeon).", "rev-vdW-DF2 relaxation of a slab in our DFT code (140 atoms): 65 s on 16 vCPUs (AMD EPYC).", "rev-vdW-DF2 single point on a slab in our DFT code, with a search for lower electronic states, 3 runs (140 to 177 atoms): 54 to 376 s each on 16 vCPUs (AMD EPYC).", "r²SCAN+rVV10 single point on a slab in our DFT code, with a search for lower electronic states, 2 runs (140 to 177 atoms): 164 to 318 s each on 16 vCPUs (AMD EPYC, Intel Xeon).", "optB88-vdW single point on a slab in our DFT code, with a search for lower electronic states, 2 runs (140 to 177 atoms): 87 to 93 s each on 16 vCPUs (Intel Xeon).", "RPBE single point on a slab in our DFT code, with a search for lower electronic states, 2 runs (140 to 177 atoms): 33 to 75 s each on 16 vCPUs (AMD EPYC, Intel Xeon).", "searches for saddles and their ends with a learned potential, and not DFT (177 atoms): 28 s on one shared H100.", "rev-vdW-DF2 search for a saddle and its ends in our DFT code, with the learned potential PET-MAD choosing the steps (177 atoms): 2,622 s on 16 vCPUs (Intel Xeon).", "rev-vdW-DF2 force constants of an adsorbate by finite differences in our DFT code, 7 runs (177 atoms): 894 to 1,315 s each on 32 vCPUs (AMD EPYC)."]}